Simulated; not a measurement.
{"formula": "Li(NH3)I", "space_group": "Cmc2_1", "property": "spin–orbit splittings at the band edges", "method": {"name": "r²SCAN with spin–orbit coupling", "program": "dft", "known_error": "In our tests on 11 semiconductors with no atom heavier than tellurium, r²SCAN's split-off energies were typically 5% under the measured ones (in Carrier and Wei, arXiv:cond-mat/0403409), while its gaps are usually too narrow, and its spin splittings have had only one test against measurement (Sakano et al., arXiv:1205.3005)."}, "notes": ["The bands, and so the gap, were made self-consistent with spin–orbit coupling, with no atom moved.", "The remaining notes are on the crystal's structure and ground state.", "The gap in r²SCAN+rVV10 is typically 20 to 30% too narrow, by our tests.", "With spin–orbit coupling a gap in r²SCAN+rVV10 is usually too narrow, so it needn't be nearer the real one than the gap without."], "structure": {"cell": {"a": 4.523, "b": 14.207, "c": 5.894}, "sites": [["Li", "4a", 0, 0.1739, 0], ["N", "4a", 0, 0.0726, 0.235], ["H", "4a", 0, 0.1023, 0.3921], ["H", "8b", 0.179, 0.0292, 0.2305], ["I", "4a", 0, 0.3468, 0.2243]], "relaxed_in": "r²SCAN+rVV10", "starting_structure": "a calculated one from the Materials Project"}, "values": {"r²SCAN_gap_without_the_coupling_eV": 4.78, "r²SCAN_gap_with_the_coupling_eV": 4.49, "valence_top_at": "Γ", "conduction_bottom_at": "Γ", "valence_spin_splitting_meV": 0, "valence_spin_splitting_coefficient_α_eV_Å": 0.11, "conduction_spin_splitting_meV": 0, "conduction_spin_splitting_coefficient_α_eV_Å": "under 0.05"}, "ground_state": {"method": "r²SCAN+rVV10", "program": "dft", "energy_above_hull_meV_per_atom": 0, "magnetic_order": "none"}, "notes_on_the_results": {"notes": ["Without the coupling, the valence edge at Γ has three levels within 112 meV. With it, the second pair of levels there lies 84 meV lower than the first, and the third 574 meV lower. The closest fit to one threefold level has a split-off energy of 526 meV. That doesn't count as a value, since without the coupling another level lies 413 meV lower, and the coupling here may be strong enough to mingle the two.", "Without the coupling, the conduction edge isn't a threefold level that lies clear of the other bands, so it gets no split-off energy.", "Spins at the valence edge: the band's two branches lie within 1 meV of each other. Near Γ they part by 2αk, with a linear coefficient α of 0.11 eV Å along [1 0 0] and next to nothing across it. The spins keep mostly to one axis, along [0 1 0]. Their component along it makes up 100% of their squared length, with each direction of k weighted by its splitting squared. Rashba's pattern makes up 50% of the spins' squared length, with the same weights.", "Spins at the conduction edge: the band's two branches lie within 1 meV of each other. Near Γ they have no splitting that is linear in k, or one with a coefficient under 0.05 eV Å. The fit gives about 0.017, which is too small to be resolved here.", "The remaining notes are on the crystal's structure and ground state.", "The crystal's relaxation began in space group P2_1 with 12 atoms in the primitive cell, and ended within 0.03 Å of the higher symmetry of space group Cmc2_1."]}, "run_times": {"this_property": ["r²SCAN single point, 2 runs (12 atoms): 11 s (54 k-points) and 39 s (200 k-points) on 4 vCPUs.", "r²SCAN single point with band energies (12 atoms, 54 k-points, bands at 120 k-points): 8 s on 16 vCPUs (AMD EPYC).", "r²SCAN single point with band energies (12 atoms, 54 k-points, bands at 5 k-points): 22 s on 4 vCPUs (Intel Xeon).", "r²SCAN+SOC single point with band energies (12 atoms, 54 k-points, with a search for the band edges over many further k-points): 18 s on 16 vCPUs (AMD EPYC).", "Together these used 12 vCPU-minutes."]}}